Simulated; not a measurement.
{"material": "amorphous SiO₂/largely crystalline HfO₂ with an oxide layer of 50% Sn and 50% Ti, at 10.9×10¹⁴ cations/cm²", "family": "thinner and thicker dipole layers between amorphous silica and largely crystalline hafnia", "design": {"dopant": "Ti", "codopant": "Sn", "share": 50, "cations": 12}, "added_cations_1e14_per_cm2": {"Sn": 5.44, "Ti": 5.44}, "method": "Learned potentials made this structure. NEP89 quenched the two films, and PET-MAD relaxed them, and then, with every mass set to 25 u, melted the middle of the stack at 5000 K, held it at 3200 K for 4.5 ps, cooled it to 1400 K in 9 ps and then to 100 K, and relaxed it. r²SCAN at 500 eV (PAW, Γ point, dipole correction) then relaxed it for up to 12 steps, towards 0.12 eV/Å. Atoms tagged 0 stayed where the potentials put them, and those tagged 2 moved as one body. The undoped stacks' and crystalline oxides' values were calculated beforehand in the DFT code, with the same PAW files. A threshold shift is the vacuum step of a blank, which is the same stack with a layer of HfO₂, less this stack's. The blank's layer has as many cations as this one. What HSE06 adds to the blank is taken from a blank with eight. No cell was tested for whether bonds still join the silica to the hafnia.", "check_against_measurements": "At this dose the method failed its check. With La, Al and Y, mean shifts from the blank were 0.37 V off, where predicting no shift gives 0.29, though the three came out in the measured order. From the stack with no layer, which wasn't the check's zero, they were 0.20 V off. The measured values were interpolated or scaled from other doses, and the other elements and quantities are unchecked at this one. No measured shift was compared for Sn. Measured with Ti alone, in other stacks: about +0.25 V for 1 nm of its oxide (Maeng et al., Applied Physics Letters 96, 082905, 2010).", "limits": "There is no silicon channel, gate metal or fixed charge, and the layer was put at the interface by hand. The potentials have no explicit long-range electrostatics. PET-MAD's energies favour large dipoles more than r²SCAN's do, so it probably exaggerates differences between layers. The slab's free faces can set its gap. The melt's height is fixed by an assumed volume for each oxide, which the added thickness mostly repeats.", "note": "This is one small glass. Its step scatters from glass to glass by 0.6 to 1.2 V, depending on the layer, so only the mean of many is a prediction. A state's shares are as the DFT code divides it among the atoms, and another division would give other shares.", "zero_of_the_shifts": "The blank only adds HfO₂ to HfO₂, which should shift nothing, yet its vacuum step lies 0.41 ± 0.05 V from that of the stack with no layer, for an unknown cause. So the zero of these shifts is unsure by about that much, and those from the blank were mostly more negative than the measured ones. This layer's mean shift is negative from the blank and positive from the stack with no layer, so the calculation doesn't show which way it moves a threshold.", "threshold_shift_of_all_cells_V": {"mean": -0.137, "standard_error": 0.065, "cells": 120, "mean_from_the_stack_with_no_layer": 0.294}, "r2SCAN": {"vacuum_step_hafnia_less_silica_eV": -1.512, "slab_gap_eV": 2.724, "highest_filled_state_shares": {"O": 0.95, "Si": 0.0, "Hf": 0.03, "Sn": 0.02, "Ti": 0.01}, "lowest_empty_state_shares": {"O": 0.24, "Si": 0.01, "Hf": 0.01, "Sn": 0.04, "Ti": 0.71}, "threshold_shift_V": -0.244, "largest_force_left_eV_per_angstrom": 0.099, "dopants": {"Sn": {"effective_coordination_number": 5.17, "oxygen_bond_angstrom": 2.03, "share_of_its_oxygens_on_Si": 0.28, "share_of_its_oxygens_on_Hf": 0.55}, "Ti": {"effective_coordination_number": 4.49, "oxygen_bond_angstrom": 1.873, "share_of_its_oxygens_on_Si": 0.35, "share_of_its_oxygens_on_Hf": 0.35}}, "Si_O_Si_bridges": 41, "oxygens_on_one_Si": 14, "O_O_bonds": 0}, "structure_from_the_learned_potentials": {"cell_angstrom": [10.5, 10.5, 30.0], "elements": "O O O O O O O O O Si O O Si Si O Si Si Si O O O O O O O Si O O O O O Si O O O O O O O O O O Si Si Si O Si O O O Si O O O Si Si O O Si Si Si O Si O Si Si O O Si O Si Si O Hf O O Hf Hf Hf O O Hf Hf O O O O Hf O O O O Hf Hf Hf Hf Hf O O O O Hf Hf O O O Hf O Hf O O O Hf Hf O O Hf O O Hf O Hf O O O Hf Hf O O O O O O Hf O O O O O O O O O O O O O O O Sn O O O Sn O O O Ti O O O Ti Ti O O Ti O O Sn Sn O Ti O O Sn Sn O O Ti O", "tags": "011011101101010001010010001001110010000111001101111111010001000001001111211122121221111211221111112221122222122211212222221212211111221222121111111111111111111111111111111111111111", "positions_angstrom": [[2.528, 2.356, 7.597], [2.367, 9.022, 13.246], [9.7, 0.602, 10.361], [9.384, 2.866, 5.324], [4.013, 2.296, 10.232], [4.196, 4.452, 12.668], [0.571, 1.38, 12.476], [5.701, 1.542, 7.982], [4.083, 3.622, 15.127], [2.436, 8.679, 9.258], [9.777, 0.232, 5.594], [2.793, 8.296, 10.81], [1.121, 2.605, 8.371], [0.026, 1.837, 11.009], [4.651, 5.591, 5.054], [5.046, 5.304, 8.209], [5.757, 1.38, 6.37], [10.089, 9.777, 9.529], [10.267, 6.33, 7.41], [9.632, 3.109, 11.243], [6.161, 8.542, 7.712], [0.676, 4.146, 8.214], [6.277, 6.639, 11.659], [8.3, 8.687, 6.042], [2.06, 7.514, 8.195], [2.782, 2.344, 5.978], [3.916, 0.114, 11.619], [6.246, 7.569, 5.269], [6.214, 5.723, 7.177], [9.53, 8.552, 10.458], [1.209, 9.72, 9.341], [9.047, 8.437, 12.0], [2.756, 3.814, 5.291], [6.211, 10.37, 5.895], [5.582, 4.01, 9.047], [10.495, 1.789, 7.53], [9.468, 9.701, 8.049], [2.093, 6.323, 5.885], [4.251, 1.66, 5.756], [3.856, 9.2, 8.672], [1.192, 2.167, 9.918], [5.899, 8.798, 10.249], [6.706, 8.83, 6.215], [8.045, 3.649, 5.911], [3.459, 9.126, 12.055], [8.059, 7.631, 15.86], [3.29, 5.213, 5.873], [9.108, 2.619, 18.907], [5.184, 2.102, 12.878], [4.802, 6.676, 9.064], [4.818, 1.449, 11.419], [6.211, 1.56, 10.517], [9.007, 6.826, 12.43], [10.031, 9.209, 13.019], [1.117, 7.121, 6.924], [7.397, 9.135, 15.984], [1.428, 1.684, 5.33], [7.371, 4.934, 5.082], [9.78, 4.975, 8.176], [4.072, 3.098, 13.552], [6.162, 5.963, 5.572], [6.855, 2.518, 5.934], [9.676, 9.382, 6.478], [8.59, 4.231, 7.351], [10.389, 1.69, 5.898], [5.174, 8.269, 8.916], [3.717, 4.89, 7.403], [0.492, 8.458, 6.232], [6.142, 8.232, 11.734], [9.249, 5.376, 9.675], [5.396, 2.406, 9.326], [1.333, 1.705, 13.843], [3.51, 9.064, 24.946], [1.88, 1.738, 20.871], [0.027, 0.21, 21.197], [3.731, 4.392, 17.528], [1.761, 2.664, 24.515], [1.762, 7.912, 24.513], [0.159, 9.616, 19.484], [7.013, 6.623, 24.882], [3.339, 5.498, 21.191], [3.51, 5.248, 23.415], [5.261, 7.912, 24.514], [0.107, 0.2, 17.548], [9.101, 5.409, 16.06], [3.625, 2.772, 21.179], [7.051, 5.535, 21.335], [0.014, 10.499, 23.414], [8.916, 2.458, 15.701], [0.353, 3.708, 17.22], [0.009, 3.814, 24.939], [5.26, 9.379, 23.126], [8.813, 1.566, 20.774], [5.362, 1.652, 20.831], [5.258, 6.798, 20.808], [8.625, 6.641, 20.758], [6.987, 3.633, 18.776], [5.279, 0.12, 19.531], [0.012, 6.625, 24.882], [3.512, 1.374, 24.888], [1.762, 4.128, 23.124], [6.919, 9.391, 19.636], [3.52, 9.522, 19.707], [8.763, 9.383, 23.122], [1.763, 1.401, 22.934], [8.764, 6.654, 22.927], [8.761, 2.662, 24.508], [0.012, 9.066, 24.939], [0.114, 4.084, 19.353], [7.008, 3.812, 24.935], [5.258, 1.4, 22.928], [7.012, 1.373, 24.878], [1.707, 6.962, 17.178], [1.675, 6.865, 20.709], [5.261, 6.651, 22.93], [6.927, 8.035, 21.098], [5.259, 2.662, 24.509], [8.76, 4.131, 23.12], [8.767, 1.403, 22.926], [0.01, 5.248, 23.413], [1.764, 6.65, 22.93], [7.011, 10.496, 23.413], [1.634, 5.729, 18.987], [3.511, 3.815, 24.941], [10.336, 7.998, 20.668], [7.01, 5.248, 23.413], [3.511, 10.497, 23.419], [1.774, 5.501, 15.918], [8.797, 5.236, 19.059], [1.827, 8.306, 19.05], [7.168, 2.756, 20.712], [3.482, 0.27, 21.328], [1.764, 9.376, 23.122], [8.762, 7.915, 24.51], [7.112, 0.263, 21.279], [3.511, 6.623, 24.885], [0.011, 1.373, 24.885], [5.259, 4.129, 23.119], [3.449, 7.988, 21.028], [7.012, 9.064, 24.938], [7.004, 2.013, 17.657], [10.251, 7.198, 17.586], [6.783, 9.353, 17.519], [1.642, 8.754, 16.068], [0.985, 3.037, 14.722], [5.116, 8.168, 19.086], [6.052, 5.653, 14.516], [1.862, 0.317, 19.377], [0.038, 2.757, 20.956], [4.921, 8.658, 16.961], [9.514, 4.769, 13.723], [7.511, 8.915, 12.279], [2.539, 1.696, 16.695], [8.755, 1.188, 17.269], [1.156, 0.402, 14.84], [6.764, 5.123, 17.299], [5.32, 5.364, 19.473], [9.124, 6.467, 14.492], [2.82, 2.097, 13.403], [7.196, 4.252, 12.173], [5.927, 9.054, 15.264], [5.863, 5.258, 12.746], [8.597, 6.54, 17.576], [8.711, 10.494, 19.248], [8.089, 7.679, 18.961], [9.901, 3.831, 15.477], [0.0, 5.468, 21.13], [1.956, 3.158, 19.33], [8.965, 4.882, 11.598], [5.096, 5.214, 16.225], [4.818, 8.473, 12.632], [0.906, 9.011, 14.258], [4.012, 6.936, 16.644], [8.466, 10.295, 15.811], [3.693, 4.186, 19.607], [2.257, 3.625, 16.398], [3.486, 9.844, 17.547], [5.152, 2.832, 19.179], [1.817, 0.11, 16.811], [0.138, 7.292, 14.612]]}, "structure_after_r2SCAN": {"cell_angstrom": [10.5, 10.5, 30.0], "elements": "O O O O O O O O O Si O O Si Si O Si Si Si O O O O O O O Si O O O O O Si O O O O O O O O O O Si Si Si O Si O O O Si O O O Si Si O O Si Si Si O Si O Si Si O O Si O Si Si O Hf O O Hf Hf Hf O O Hf Hf O O O O Hf O O O O Hf Hf Hf Hf Hf O O O O Hf Hf O O O Hf O Hf O O O Hf Hf O O Hf O O Hf O Hf O O O Hf Hf O O O O O O Hf O O O O O O O O O O O O O O O Sn O O O Sn O O O Ti O O O Ti Ti O O Ti O O Sn Sn O Ti O O Sn Sn O O Ti O", "tags": "011011101101010001010010001001110010000111001101111111010001000001001111211122121221111211221111112221122222122211212222221212211111221222121111111111111111111111111111111111111111", "positions_angstrom": [[2.528, 2.356, 7.597], [2.533, 8.984, 13.195], [9.687, 0.562, 10.322], [9.384, 2.866, 5.324], [4.106, 2.126, 10.278], [4.274, 4.306, 12.484], [0.605, 1.328, 12.376], [5.701, 1.542, 7.982], [4.177, 3.518, 14.96], [2.454, 8.681, 9.237], [9.777, 0.232, 5.594], [2.837, 8.25, 10.764], [1.121, 2.605, 8.371], [0.009, 1.802, 10.949], [4.651, 5.591, 5.054], [5.046, 5.304, 8.209], [5.757, 1.38, 6.37], [10.119, 9.752, 9.506], [10.267, 6.33, 7.41], [9.557, 3.035, 11.146], [6.161, 8.542, 7.712], [0.676, 4.146, 8.214], [6.554, 6.509, 11.401], [8.3, 8.687, 6.042], [2.06, 7.514, 8.195], [2.782, 2.344, 5.978], [4.259, -0.096, 11.647], [6.246, 7.569, 5.269], [6.214, 5.723, 7.177], [9.596, 8.501, 10.411], [1.239, 9.732, 9.331], [9.114, 8.382, 11.944], [2.756, 3.814, 5.291], [6.211, 10.37, 5.895], [5.544, 4.004, 9.073], [10.495, 1.789, 7.53], [9.468, 9.701, 8.049], [2.093, 6.323, 5.885], [4.251, 1.66, 5.756], [3.869, 9.214, 8.652], [1.204, 2.154, 9.905], [5.943, 8.775, 10.209], [6.706, 8.83, 6.215], [8.045, 3.649, 5.911], [3.622, 8.963, 12.005], [8.172, 7.527, 15.535], [3.29, 5.213, 5.873], [9.145, 2.47, 18.621], [5.356, 1.979, 12.857], [4.785, 6.676, 9.059], [5.027, 1.308, 11.402], [6.37, 1.576, 10.463], [9.134, 6.774, 12.363], [10.1, 9.117, 12.982], [1.117, 7.121, 6.924], [7.476, 9.024, 15.664], [1.428, 1.684, 5.33], [7.371, 4.934, 5.082], [9.78, 4.975, 8.176], [4.188, 2.973, 13.404], [6.162, 5.963, 5.572], [6.855, 2.518, 5.934], [9.676, 9.382, 6.478], [8.59, 4.231, 7.351], [10.389, 1.69, 5.898], [5.171, 8.263, 8.897], [3.717, 4.89, 7.403], [0.492, 8.458, 6.232], [6.26, 8.068, 11.612], [9.243, 5.37, 9.666], [5.441, 2.386, 9.334], [1.46, 1.615, 13.684], [3.583, 8.84, 24.621], [1.942, 1.516, 20.543], [0.144, -0.011, 20.84], [3.78, 4.326, 17.331], [1.834, 2.439, 24.191], [1.834, 7.688, 24.188], [0.201, 9.397, 19.129], [7.086, 6.399, 24.557], [3.398, 5.282, 20.852], [3.583, 5.024, 23.09], [5.334, 7.688, 24.189], [0.138, 0.124, 17.28], [9.279, 5.324, 15.853], [3.705, 2.534, 20.883], [7.152, 5.321, 21.016], [0.088, 10.275, 23.09], [9.024, 2.355, 15.363], [0.424, 3.529, 16.977], [0.082, 3.59, 24.614], [5.333, 9.155, 22.801], [8.886, 1.365, 20.455], [5.458, 1.447, 20.52], [5.354, 6.598, 20.492], [8.703, 6.447, 20.472], [7.057, 3.475, 18.476], [5.364, -0.09, 19.253], [0.085, 6.4, 24.557], [3.585, 1.15, 24.563], [1.835, 3.904, 22.799], [7.003, 9.197, 19.35], [3.609, 9.3, 19.403], [8.836, 9.159, 22.797], [1.836, 1.177, 22.609], [8.837, 6.43, 22.603], [8.834, 2.437, 24.184], [0.085, 8.842, 24.615], [0.182, 3.903, 19.071], [7.081, 3.588, 24.61], [5.331, 1.176, 22.603], [7.085, 1.149, 24.554], [1.693, 6.865, 16.892], [1.736, 6.669, 20.397], [5.334, 6.427, 22.605], [6.985, 7.846, 20.831], [5.332, 2.438, 24.184], [8.833, 3.907, 22.796], [8.84, 1.179, 22.601], [0.084, 5.024, 23.089], [1.837, 6.426, 22.606], [7.084, 10.272, 23.088], [1.571, 5.592, 18.659], [3.584, 3.591, 24.616], [10.405, 7.795, 20.349], [7.083, 5.024, 23.089], [3.584, 10.273, 23.094], [1.831, 5.363, 15.685], [8.903, 5.096, 18.74], [1.923, 8.123, 18.768], [7.237, 2.551, 20.398], [3.496, 0.039, 20.996], [1.837, 9.152, 22.797], [8.835, 7.69, 24.185], [7.192, 0.067, 20.974], [3.584, 6.399, 24.561], [0.084, 1.149, 24.56], [5.332, 3.905, 22.794], [3.543, 7.758, 20.714], [7.085, 8.84, 24.614], [7.089, 1.898, 17.295], [10.265, 7.266, 17.373], [6.886, 9.185, 17.216], [1.744, 8.744, 15.944], [1.142, 2.976, 14.511], [5.215, 7.957, 18.771], [5.985, 5.689, 14.308], [1.943, 0.13, 18.948], [0.114, 2.532, 20.651], [5.02, 8.512, 16.666], [9.692, 4.713, 13.526], [7.566, 8.822, 12.221], [2.697, 1.616, 16.494], [8.837, 1.082, 16.923], [1.249, 0.353, 14.703], [6.84, 4.978, 16.993], [5.46, 5.114, 19.208], [9.363, 6.45, 14.331], [2.954, 1.946, 13.221], [7.222, 4.158, 12.217], [5.999, 8.937, 14.964], [5.872, 5.237, 12.568], [8.668, 6.416, 17.322], [8.77, 10.3, 18.952], [8.102, 7.486, 18.707], [10.023, 3.728, 15.205], [0.068, 5.258, 20.843], [2.037, 2.995, 19.06], [8.95, 4.816, 11.544], [5.128, 5.118, 16.006], [4.887, 8.072, 12.494], [1.041, 8.997, 14.166], [4.037, 6.833, 16.376], [8.538, 10.187, 15.487], [3.809, 3.953, 19.35], [2.332, 3.523, 16.214], [3.651, 9.735, 17.292], [5.23, 2.606, 18.853], [1.955, 0.061, 16.742], [0.403, 7.21, 14.554]]}, "run_times": ["melt and quench of 2 cells with the learned potential PET-MAD, 64 runs (180 atoms): 2,502 to 6,397 s each on 4 vCPUs (AMD EPYC, Intel Xeon).", "r²SCAN relaxation, 127 runs (180 atoms): 124 to 801 s each on 16 vCPUs (AMD EPYC, Intel Xeon).", "HSE06 single point, 4 runs (180 atoms): 538 to 1,555 s each on 16 vCPUs (AMD EPYC, Intel Xeon)."]}